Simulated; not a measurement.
{"formula": "Sc3TeS", "space_group": "P2_1/m", "property": "electric field gradients and quadrupole couplings", "method": {"name": "r²SCAN", "program": "dft", "known_error": "In our tests on 74 crystals, 83 quadrupole couplings of various elements lay typically 10% from the measured ones, and within 25% four times in five, though small ones can be far off."}, "notes": ["The gradients are for atoms at rest. Vzz is the tensor's principal value of largest size. A coupling is the size of eQVzz/h, for the isotope's tabulated quadrupole moment Q (Stone, IAEA, INDC(NDS)-0833, 2021). A site's number counts its element's sites in the structure's order.", "Spin–orbit coupling is left out, which can move the gradients at and beside Te. In our tests it moved some heavy elements' by next to nothing, and Bi's in Bi₂Se₃ by over half."], "caution": "Some of these results are doubtful; see the notes after them.", "values": {"sites": {"Sc1": {"Vzz_1e21_V_per_m2": -3.29, "asymmetry": 0.28, "Vzz_axis": "at 63° to its shortest bond (to S)", "isotope": "45Sc", "quadrupole_coupling_size_MHz": 17.5, "highest_NQR_line_MHz": 3.72}, "Sc2": {"Vzz_1e21_V_per_m2": -3.55, "asymmetry": 0.82, "Vzz_axis": "along b", "isotope": "45Sc", "quadrupole_coupling_size_MHz": 18.9, "highest_NQR_line_MHz": 3.76}, "Sc3": {"Vzz_1e21_V_per_m2": -3.69, "asymmetry": 0.12, "Vzz_axis": "at 61° to its shortest bond (to S)", "isotope": "45Sc", "quadrupole_coupling_size_MHz": 19.6, "highest_NQR_line_MHz": 4.2}, "Te": {"Vzz_1e21_V_per_m2": 12.6, "asymmetry": 0.12}, "S": {"Vzz_1e21_V_per_m2": 1.89, "asymmetry": 0.64, "isotope": "33S", "quadrupole_coupling_size_MHz": 3.17, "highest_NQR_line_MHz": 1.69}}}, "structure": {"cell": {"a": 6.282, "b": 3.847, "c": 8.806, "beta": 94.4}, "sites": [["Sc", "2e", 0.0145, 0.25, 0.1626], ["Sc", "2e", 0.1998, 0.25, 0.5856], ["Sc", "2e", 0.5209, 0.25, 0.1567], ["Te", "2e", 0.7088, 0.25, 0.6597], ["S", "2e", 0.2373, 0.25, 0.9231]], "relaxed_in": "r²SCAN", "starting_structure": "a calculated one from the Alexandria database"}, "ground_state": {"method": "r²SCAN", "program": "dft", "energy_above_hull_meV_per_atom": 94, "magnetic_order": "none"}, "notes_on_the_results": {"notes": ["At Te and S, a coarser mesh of k-points may change the gradient by up to a quarter, or by 0.04 × 10²¹ V/m² where it is small.", "Where the asymmetry is near 1, Vzz's sign and axis say little."]}, "run_times": {"this_property": ["r²SCAN single point with electric field gradients, 2 runs (10 atoms): 19 s (880 k-points) and 32 s (1,890 k-points) on 16 vCPUs (AMD EPYC)."]}}